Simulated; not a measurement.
{"formula": "Rh2ZnSn4", "space_group": "R-3m", "property": "plasma frequency and Fermi velocity", "method": {"name": "r²SCAN", "program": "The DFT code and BoltzTraP2 26.3.1", "known_error": "In our tests on 28 metals, its plasma frequencies missed the measured ones by 13% in the median and were mostly too high, most of all in the magnets Fe and FeSn, at 1.7 and 2.6 times the measured."}, "notes": ["BoltzTraP2 interpolated the bands from 144 irreducible k-points. The sums over the Fermi surface are at 300 K, without spin–orbit coupling. The plasma frequency is Drude's, unscreened. All electrons are taken to have one mean free path λ, which isn't calculated. Correlations that make electrons heavier are left out.", "The remaining notes are on the crystal's structure and ground state.", "r²SCAN puts grey tin, the reference for Sn, about 0.1 eV per atom too far below white tin, the metal (against the real difference in Mehl et al., arXiv:2010.07168). So a metal's formation energy can be about 0.1 eV too high for each Sn atom, as our fit to measured intermetallics also finds, with a wide scatter. That changes its energy above the hull only where elemental Sn is a competing phase."], "values": {"plasma_frequency_eV": 5.36, "rms_fermi_velocity_1e5_m_per_s": 7.86, "resistivity_times_mean_free_path_1e-16_ohm_m2": 13.8, "lowest_plasma_frequency_eV": 3.43, "highest_plasma_frequency_eV": 6.1, "resistivity_times_mean_free_path_along_best_axis_1e-16_ohm_m2": 10.8, "resistivity_times_mean_free_path_along_worst_axis_1e-16_ohm_m2": 31.6}, "structure": {"cell": {"a": 4.337, "c": 26.846}, "sites": [["Rh", "6c", 0, 0, 0.0955], ["Zn", "3a", 0, 0, 0], ["Sn", "6c", 0, 0, 0.2], ["Sn", "6c", 0, 0, 0.3895]], "relaxed_in": "r²SCAN", "starting_structure": "a calculated one from the Alexandria database"}, "ground_state": {"method": "r²SCAN", "program": "dft", "energy_above_hull_meV_per_atom": 41, "magnetic_order": "none"}, "notes_on_the_results": {"notes": ["The plasma frequency is 6.10 eV in the ab plane and 3.43 along c, with a root mean square of 5.36. On their own k-mesh, these sums have 0.37 states per eV and atom at the Fermi level.", "The resistivity times λ is 10.8 × 10⁻¹⁶ Ω m² in the ab plane and 31.6 along c, with a harmonic mean of 13.8."]}, "run_times": {"this_property": ["r²SCAN single point with band energies, 2 runs (7 atoms, 392 k-points): 13 s (bands at 66 k-points) and 18 s (bands at 144 k-points) on 4 vCPUs (AMD EPYC).", "r²SCAN single point with band energies (7 atoms, 392 k-points, bands at 320 k-points): 15 s on 16 vCPUs (Intel Xeon).", "BoltzTraP2, band interpolation and Boltzmann transport, 2 runs (7 atoms, 6 bands): 9 s (66 irreducible k-points) and 10 s (144 irreducible k-points) on 4 vCPUs (AMD EPYC).", "Together these used 7.3 vCPU-minutes."]}}